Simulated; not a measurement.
{"formula": "CsPu2Cl7", "space_group": "Cmmm", "property": "electric field gradients and quadrupole couplings", "method": {"name": "r²SCAN+U (U = 1 eV on Pu)", "program": "dft", "known_error": "In our tests on 74 crystals, none a known magnet or with a U, 83 quadrupole couplings lay typically 10% from the measured ones, but small ones can be far off, and in four salts with nearly degenerate d orbitals Fe's Mössbauer splittings were mostly 1.6 to 3 times too large."}, "notes": ["The gradients are for atoms at rest. Vzz is the tensor's principal value of largest size. A coupling is the size of eQVzz/h, for the isotope's tabulated quadrupole moment Q (Stone, IAEA, INDC(NDS)-0833, 2021). A site's number counts its element's sites in the structure's order.", "Spin–orbit coupling is left out, which can move the gradients at and beside Pu. In our tests it moved some heavy elements' by next to nothing, and Bi's in Bi₂Se₃ by over half.", "The gradients are those of the magnetic state, whose order, uneven filling of the orbitals or slight distortion can give a site a gradient or an asymmetry that the structure's symmetry forbids. Where it makes a site's atoms differ, the largest is given. An NQR line leaves out the hyperfine field of that order, which would split it.", "The remaining notes are on the crystal's structure and ground state.", "With spin–orbit coupling a gap in r²SCAN+U is usually too narrow, so it needn't be nearer the real one than the gap without.", "r²SCAN+U can choose the wrong magnetic order, or give one to a crystal that really has none."], "caution": "The crystal's structure or ground state is in some doubt; see the notes after the results.", "structure": {"cell": {"a": 8.704, "b": 14.147, "c": 5.452}, "sites": [["Cs", "2a", 0, 0, 0], ["Pu", "4j", 0, 0.3046, 0.5], ["Cl", "2c", 0.5, 0, 0.5], ["Cl", "4i", 0, 0.292, 0], ["Cl", "8q", 0.1874, 0.1406, 0.5]], "relaxed_in": "r²SCAN+U (U = 1 eV on Pu)", "starting_structure": "a calculated one from the Open Quantum Materials Database"}, "values": {"sites": {"Cs": {"Vzz_1e21_V_per_m2": -3.88, "asymmetry": 0.67, "isotope": "133Cs", "quadrupole_coupling_size_MHz": 0.322, "highest_NQR_line_MHz": 0.066}, "Pu": {"Vzz_1e21_V_per_m2": null}, "Cl1": {"Vzz_1e21_V_per_m2": 7.17, "asymmetry": 0.68, "Vzz_axis": "along b (towards a neighbouring Pu)", "isotope": "35Cl", "quadrupole_coupling_size_MHz": 14.2, "highest_NQR_line_MHz": 7.6}, "Cl2": {"Vzz_1e21_V_per_m2": 7.57, "asymmetry": 0.13, "Vzz_axis": "along c (towards a neighbouring Pu)", "isotope": "35Cl", "quadrupole_coupling_size_MHz": 14.9, "highest_NQR_line_MHz": 7.49}, "Cl3": {"Vzz_1e21_V_per_m2": 2.94, "asymmetry": 0.16, "Vzz_axis": "at 34° to its shortest bond (to Pu)", "isotope": "35Cl", "quadrupole_coupling_size_MHz": 5.8, "highest_NQR_line_MHz": 2.91}}}, "ground_state": {"method": "r²SCAN+U", "program": "dft", "energy_above_hull_meV_per_atom": 6, "magnetic_order": "antiferromagnetic"}, "notes_on_the_results": {"notes": ["In 10²¹ V/m², Vzz comes out as +4.39 (asymmetry 0.15) at Pu. That isn't given as a value, since the f shell may be partly filled, and this calculation can't be relied on for which of its orbitals are filled.", "By Löwdin's projections, Cl1's p orbital along the axis of Vzz holds 1.73 electrons, and the two across it 1.84 each on average; Cl2's p orbital along the axis of Vzz holds 1.71 electrons, and the two across it 1.85 each on average; Cl3's p orbital along the axis of Vzz holds 1.76 electrons, and the two across it 1.82 each on average. These counts move charge from anions to cations, so they compare only between sites with like neighbours, and to about 0.03 electron. In our tests an imbalance of under 0.2 electron followed the gradient poorly.", "The remaining notes are on the crystal's structure and ground state.", "The ground state's moments on plutonium are the spins alone, without the orbital moments that spin–orbit coupling brings. The real moments on plutonium, and their order, may be quite different, or they may vanish.", "The electrons with a U may settle in several states, and this is the lowest that a search found in this cell."]}, "run_times": {"this_property": ["r²SCAN+U single point with electric field gradients (20 atoms, 90 k-points, spin-polarised): 62 s on 16 vCPUs (Intel Xeon).", "r²SCAN+U single point (20 atoms, 90 k-points, spin-polarised): 2.6 min on 16 vCPUs (Intel Xeon).", "Together these used 58 vCPU-minutes."]}}